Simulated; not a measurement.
{"formula": "Nb2MoO8", "space_group": "P1", "property": "orbital make-up of the electronic states", "method": {"name": "r²SCAN, with Löwdin's projections of the states", "program": "our DFT code", "known_error": "In our tests on 61 crystals, our DFT code and VASP agreed within 0.05 eV on a centre and 1 point on a share nine times in ten, but another choice of orbitals often changes a share by 10 to 60% of itself, and typically moves a centre by 0.1 eV, or by 0.3 for an early metal's d and 0.7 for a metal's p."}, "notes": ["Our DFT code projects the states on free atoms' orbitals, made orthogonal by Löwdin's method, and our own script averages over energy, so counts and shares are approximate.", "A shell's centre is the mean energy of the middle 80% of its filled states, over all its element's atoms, and its marks are the means around their 10% and 90% points. Its count includes its share of the bonds, so a formally empty shell has one too.", "What a shell has below the lowest energy that is counted, as in the 2s bands of N, O and F, is left out, so its count can be short.", "Energies are from the valence-band top, and states are counted down to −12 eV. A shell may have gaps between its marks, so its centre is a mean and needn't be a level. Weight in a distant band can pull a mark far out, and the centre too.", "The shares of the highest filled and the lowest empty state are means over any states that are degenerate with them. Those within 0.3 eV can differ, since a flatter band nearby can outweigh that state.", "The rest of the states lies in shells that aren't named, such as most elements' outer s, or in no orbital, as between the atoms. Most metals' empty p shells aren't projected on, so their neighbours' counts and shares take in part of that weight.", "The remaining notes are on the crystal's structure and ground state.", "The gap in r²SCAN is typically 20 to 30% too narrow, by our tests."], "structure": {"cell": {"a": 3.854, "b": 3.982, "c": 10.274, "alpha": 89.59, "beta": 79.19, "gamma": 89.85}, "sites": [["Nb", "1a", 0, 0, 0], ["Nb", "1a", 0.3686, 0.1323, 0.2626], ["Mo", "1a", 0.2764, 0.1533, 0.6317], ["O", "1a", 0.1059, 0.0658, 0.8136], ["O", "1a", 0.2379, 0.5829, 0.6316], ["O", "1a", 0.2877, 0.0743, 0.4493], ["O", "1a", 0.3682, 0.5785, 0.2604], ["O", "1a", 0.4761, 0.0607, 0.0486], ["O", "1a", 0.7226, 0.0939, 0.6315], ["O", "1a", 0.8936, 0.0721, 0.2135], ["O", "1a", 0.9983, 0.5542, 0.0013]], "relaxed_in": "r²SCAN", "starting_structure": "a calculated one from the Alexandria database"}, "values": {"filled_shells": {"Nb 4d": {"electrons_per_atom": 2.5, "centre_eV": -3.65, "lower_mark_eV": -5.3, "upper_mark_eV": -1.8}, "Mo 4d": {"electrons_per_atom": 3.3, "centre_eV": -4.64, "lower_mark_eV": -6.1, "upper_mark_eV": -2.9}, "O 2p": {"electrons_per_atom": 4.8, "centre_eV": -2.6, "lower_mark_eV": -5.1, "upper_mark_eV": -0.8}}, "shares_within_0.3_eV_of_the_valence_band_top_percent": {"O 2p": 98, "Nb 4d": 1, "the rest": 1}, "shares_within_0.3_eV_of_the_conduction_band_bottom_percent": {"Mo 4d": 47, "Nb 4d": 26, "O 2p": 24, "the rest": 3}, "shares_of_the_highest_filled_state_percent": {"O 2p": 99, "Nb 4d": 1, "the rest": 1}, "shares_of_the_lowest_empty_state_percent": {"Nb 4d": 41, "Mo 4d": 40, "O 2p": 18, "the rest": 2}}, "ground_state": {"method": "r²SCAN", "program": "our DFT code", "energy_above_hull_meV_per_atom": 14, "magnetic_order": "none"}, "run_times": {"this_property": ["Our DFT code, r²SCAN single point with density of states (11 atoms, 147 k-points, 1,260-point k-mesh for the density of states): 65 s on 16 vCPUs (AMD EPYC)."]}}